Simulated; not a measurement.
{"formula": "SrO", "space_group": "P6_3/mmc", "property": "band gap", "method": {"name": "HSE06, without phonons or spin–orbit coupling, but for the values that name the coupling", "program": "dft", "known_error": "In our tests on four oxides of alkali or alkaline-earth metals to which it gave over 4 eV, HSE06 was 1.0 to 1.7 eV narrower than the measured band gap."}, "notes": ["In hindsight, the tests on four oxides probably overstate HSE06's error by about a fifth, since for Li₂O and CaO they set its indirect gap against a measured one that is probably direct. With its direct gaps for those two, HSE06 is about 0.8 to 1.35 eV too narrow."], "values": {"band_gap_eV": 4.53, "gap_type": "direct", "valence_top_at": "Γ", "conduction_bottom_at": "Γ", "least_direct_gap_eV": 4.53, "band_gap_with_spin_orbit_eV": 4.53}, "measured": ["Measured on SrO (NaCl type, Fm-3m): band gap 6.0 eV (approximate).", "Measured on SrO (Fm-3m): band gap 5.8 eV.", "Measured on SrO (Fm-3m): smallest direct gap 5.79 eV (at X, at an unstated temperature, by optical measurements, on a single crystal).", "Measured on SrO (NaCl structure, Fm-3m): smallest direct gap 5.79 eV (2 K, at X).", "Measured on SrO (NaCl type, Fm-3m): smallest direct gap 5.79 eV (single crystal, 2 K, direct gap at X point)."], "structure": {"cell": {"a": 3.547, "c": 6.209}, "sites": [["Sr", "2c", "1/3", "2/3", 0.25], ["O", "2a", 0, 0, 0]], "relaxed_in": "r²SCAN", "starting_structure": "a calculated one from the Open Quantum Materials Database"}, "ground_state": {"method": "r²SCAN", "program": "dft", "energy_above_hull_meV_per_atom": 91, "band_gap_eV": 3.54, "magnetic_order": "none"}, "notes_on_the_results": {"notes": ["Spin–orbit coupling doesn't change the gap in r²SCAN on this structure, and so is taken not to change HSE06's.", "The remaining notes are on the crystal's structure and ground state.", "The crystal lies 91 meV per atom above another structure of this formula, a measured one (COD 7200689) in space group Fm-3m."]}, "run_times": {"this_property": ["HSE06 single point with band energies (4 atoms, 81 k-points, bands at 1 k-point): 5 s on 16 vCPUs (AMD EPYC).", "r²SCAN+SOC single point with band energies (4 atoms, 196 k-points, with a search for the band edges over many further k-points): 7 s on 4 vCPUs (AMD EPYC).", "Together these used 1.8 vCPU-minutes.", "Of these, the runs added for a study of the band edges with spin–orbit coupling (methods run: r²SCAN+SOC) used 28 vCPU-seconds.", "A calculation may also rest on runs that weren't added for it."]}}